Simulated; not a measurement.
{"formula": "SbO2F", "space_group": "Cc", "property": "point defect", "of": {"defect": "interstitial Sb"}, "method": {"name": "HSE06 supercell at one k-point, with the atoms held where r²SCAN left them after a search in PBEsol, and corrected for its size", "program": "VASP 6.6.1, with our DFT code for the band gap and the permittivities, and pydefect 0.10.1 for the correction"}, "notes": ["Charges from +5 to +1 were calculated, in a supercell of 64 atoms whose images lie 10.1 Å apart. There, at one mean-value k-point, away from Γ, VASP relaxed 19 defect structures with PBEsol, and then, with r²SCAN, the best at each charge that the defect held. A relaxation stops, often at its first step in the second functional, once it is predicted to gain under 4 meV more in the first or 8 meV in the second, and that gain is counted. One that runs out of steps may have up to 50 meV left. The size correction (after Kumagai and Oba) uses a static permittivity of 8.8 to 14.1 by axis.", "Only its likeliest places were calculated, so a lower one may have been missed. Only the nearest neighbours are listed, so longer bonds may be left out.", "The remaining notes are on the crystal's structure and ground state.", "The gap in r²SCAN is typically 20 to 30% too narrow, by our tests."], "caution": "Some of these results are doubtful; see the notes after them.", "structure": {"cell": {"a": 8.618, "b": 5.17, "c": 5.468, "beta": 124.58}, "sites": [["Sb", "4a", 0, 0.2185, 0], ["O", "4a", 0.0665, 0.0781, 0.7489], ["O", "4a", 0.2403, 0.3804, 0.2622], ["F", "4a", 0.4315, 0.0559, 0.7495]], "relaxed_in": "r²SCAN", "starting_structure": "a calculated one from the Materials Project"}, "values": {"host_band_gap_eV": 3.23, "stable_charges": null, "transition_levels": [{"charges": "+5/+3", "above_valence_band_eV": 0.93, "below_conduction_band_eV": 2.31}, {"charges": "+3/+1", "above_valence_band_eV": 2.59, "below_conduction_band_eV": 0.64}, {"charges": "+1/0", "above_valence_band_eV": null, "below_conduction_band_eV": null}]}, "ground_state": {"method": "r²SCAN", "program": "our DFT code", "energy_above_hull_meV_per_atom": 24, "magnetic_order": "none"}, "notes_on_the_results": {"notes": ["VASP then ran HSE06 on five of the defect's structures and on the perfect cell, with the atoms held. Those are the states that were stable in r²SCAN or might become so, and the hybrid hasn't tested any other charge. The valence-band top is the perfect cell's highest level, moved by r²SCAN's step from its k-point to the true top, and the gap of 3.2 eV is HSE06's by our DFT code. These values leave out spin–orbit coupling, which hardly changes the ground state's gap.", "The study in r²SCAN has these doubts. No charge more negative than +1 was calculated. The defect may rearrange again to take more carriers, so which of those are stable isn't known. The hybrid ran only on its structures, so a level beside a charge of 0 isn't settled here either.", "As the Fermi level rises through the gap, the defect's charge seems to go from +5 to +3, then +1, then 0. (+5/+3) lies 0.93 eV above the valence-band top and 2.31 eV below the conduction-band bottom. It takes more than one electron at once, but there the charge +4 lies 0.05 eV higher, so near that a negative U isn't shown. (+3/+1) lies 2.59 eV above the valence-band top and 0.64 eV below the conduction-band bottom. It takes more than one electron at once (negative U), and there the charge +2 lies 0.36 eV higher. (+1/0) isn't settled: at a charge of 0, its electron might trap itself in so polar a crystal, and no distortion that would trap it was calculated. It isn't known whether the defect can turn negative.", "Counting from the valence-band top, the study from r²SCAN's energies, in the same gap, has (+5/+4) at 1.08 eV; (+4/+3) at 1.09 eV; (+3/+1) at 2.74 eV; (+1/0) not settled. Not all of that study's levels are settled.", "At a charge of +3, it has 4 O at 2.07 to 2.30 Å and 1 F at 2.36 Å. At a charge of +1, it has 3 O at 2.00 to 2.18 Å and 1 F at 2.21 Å. At a charge of +5, it has 4 O at 1.95 to 2.08 Å and 2 F at 2.01 to 2.12 Å.", "At a charge of +5 the correction for the cell's size is 6.2 eV. It takes the charge as a point, and hasn't been tested here at so high a charge, so what rests on that state is less sure than usual.", "HSE06 often makes so wide a gap too narrow, by a few tenths of an eV or, in the widest, by over 2 eV, so levels may lie further from one edge or both than is given, and one just inside the true gap may be missed.", "The remaining notes are on the crystal's structure and ground state.", "The crystal lies 24 meV per atom above another structure of this formula, one from our own calculations in space group P2_1/c, whose strongest bonds, judged by their lengths, form layers."], "on_the_method": {"known_error": "This sort of defect wasn't checked systematically, but donors' levels deeper than 0.1 eV were 0.3 eV from measured ones on average, and anion vacancies' 0.5 eV."}}, "run_times": {"this_property": ["Our DFT code, r²SCAN single point (8 atoms, 100 k-points): 8 s on 4 vCPUs (Intel Xeon 6975P-C).", "Our DFT code, HSE06 single point with band energies (8 atoms, 100 k-points, bands at 2 k-points): 24 s on 16 vCPUs (Intel Xeon).", "Our DFT code, r²SCAN single point with band energies (8 atoms, 196 k-points, bands at 4 k-points): 11 s on 4 vCPUs (Intel Xeon).", "Our DFT code, r²SCAN DFPT Γ-point phonons, permittivity and Born charges with their ground state (8 atoms, 144 k-points, further k-points of its own for the field's response): 36 s on 16 vCPUs (Intel Xeon).", "pydefect, finite-size charge corrections, 29 runs: 1 to 3 s each on 4 vCPUs, summing to 70 s.", "Its runs, timed or not, include those on the perfect crystal, and the semilocal search for the defect's structures."]}}